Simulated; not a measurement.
{"formula": "TaRh2Ir", "space_group": "P4/mmm", "property": "electric field gradients and quadrupole couplings", "method": {"name": "r²SCAN", "program": "dft", "known_error": "These runs use's own PAW data, which differ from the ground state's."}, "notes": ["The gradients are for atoms at rest. Vzz is the tensor's principal value of largest size. A coupling is the size of eQVzz/h, for the isotope's tabulated quadrupole moment Q (Stone, IAEA, INDC(NDS)-0833, 2021).", "Spin–orbit coupling is left out, which can move the gradients at and beside Ta and Ir. In our tests it moved some heavy elements' by next to nothing, and Bi's in Bi₂Se₃ by over half."], "caution": "Some of these results are doubtful; see the notes after them.", "structure": {"cell": {"a": 3.864, "c": 3.899}, "sites": [["Ta", "1a", 0, 0, 0], ["Rh", "2e", 0, 0.5, 0.5], ["Ir", "1c", 0.5, 0.5, 0]], "relaxed_in": "r²SCAN", "starting_structure": "a calculated one from the Alexandria database"}, "values": {"sites": {"Ta": {"Vzz_1e21_V_per_m2": 3.61, "asymmetry": 0.0, "isotope": "181Ta", "quadrupole_coupling_size_MHz": 277, "highest_NQR_line_MHz": 59.3}, "Rh": {"Vzz_1e21_V_per_m2": -2.25, "asymmetry": 0.75}, "Ir": {"Vzz_1e21_V_per_m2": -5.9, "asymmetry": 0.0, "Vzz_axis": "along c", "isotope": "191Ir", "quadrupole_coupling_size_MHz": 116, "highest_NQR_line_MHz": 58.2}}}, "ground_state": {"method": "r²SCAN", "program": "dft", "energy_above_hull_meV_per_atom": 0, "magnetic_order": "none"}, "notes_on_the_results": {"notes": ["By Löwdin's projections in the DFT code, Ir's d orbitals hold 7.91 electrons, and dxy + dx²−y² − (dxz + dyz)/2 − dz² is 0.00, with z along the axis of Vzz. These counts move charge from anions to cations, so they compare only between sites with like neighbours, and to about 0.03 electron. A positive imbalance makes Vzz more positive, but uneven p orbitals, which aren't counted, often outweigh it.", "The gradient at Ir is less sure than the known error says.", "At Ta and Rh, a coarser mesh of k-points may change the gradient by up to a quarter, or by 0.04 × 10²¹ V/m² where it is small."]}, "run_times": {"this_property": ["r²SCAN single point with electric field gradients (4 atoms, 17,100 k-points): 2.4 min on 4 vCPUs (Intel Xeon).", "r²SCAN single point with electric field gradients on a coarser k-mesh as a check (4 atoms, 6,750 k-points): 1.9 min on 4 vCPUs (Intel Xeon).", "r²SCAN single point (4 atoms, 3,456 k-points): 21 s on 4 vCPUs (AMD EPYC).", "Together these used 19 vCPU-minutes."]}}